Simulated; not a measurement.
{"formula": "Ba6La2Fe4O15", "space_group": "Cc", "property": "band gap", "method": {"name": "HSE06, without phonons or spin–orbit coupling", "program": "dft", "known_error": "In our tests on 44 magnetic insulators of 3d metals, HSE06 missed the measured gap, mostly an edge of absorption, by 0.7 eV on average, and was usually too wide."}, "notes": ["Excitations within a partly filled d shell can absorb light far below this gap.", "Coordinates of k are in the reciprocal axes of the conventional cell.", "The remaining notes are on the crystal's structure and ground state.", "r²SCAN+U can choose the wrong magnetic order, or give one to a crystal that really has none."], "caution": "The crystal's structure or ground state is in some doubt; see the notes after the results.", "values": {"band_gap_eV": 3.87, "gap_type": "direct", "valence_top_at": "zone-boundary point k = (0, 1, 0)", "conduction_bottom_at": "zone-boundary point k = (0, 1, 0)", "least_direct_gap_eV": 3.87, "sizes_of_the_largest_moments_within_atomic_spheres_μB": {"Fe": 3.89, "O": 0.21}}, "structure": {"cell": {"a": 11.97, "b": 20.516, "c": 7.13, "beta": 90.36}, "sites": [["Ba", "4a", 0, 0.0022, 0], ["Ba", "4a", 0.0007, 0.3329, 0.0242], ["Ba", "4a", 0.0103, 0.1741, 0.3402], ["Ba", "4a", 0.2213, 0.2652, 0.6716], ["Ba", "4a", 0.2349, 0.4154, 0.3361], ["Ba", "4a", 0.2597, 0.0901, 0.8287], ["La", "4a", 0.2852, 0.2423, 0.1693], ["La", "4a", 0.4956, 0.0211, 0.1662], ["Fe", "4a", 0.0078, 0.1775, 0.8342], ["Fe", "4a", 0.23, 0.4145, 0.8419], ["Fe", "4a", 0.267, 0.0891, 0.329], ["Fe", "4a", 0.5012, 0.1656, 0.9793], ["O", "4a", -0.0014, 0.4169, 0.3308], ["O", "4a", 0.0344, 0.0984, 0.7158], ["O", "4a", 0.1209, 0.295, 0.3275], ["O", "4a", 0.122, 0.3823, 0.6625], ["O", "4a", 0.1281, 0.1997, 0.9951], ["O", "4a", 0.1281, 0.4665, 0.9752], ["O", "4a", 0.1353, 0.0545, 0.2371], ["O", "4a", 0.2444, 0.1678, 0.4518], ["O", "4a", 0.2754, 0.3436, 0.991], ["O", "4a", 0.3446, 0.4631, 0.739], ["O", "4a", 0.3571, 0.0307, 0.4676], ["O", "4a", 0.3709, 0.3151, 0.4523], ["O", "4a", 0.3731, 0.1213, 0.1512], ["O", "4a", 0.3815, 0.2069, 0.8426], ["O", "4a", 0.4953, 0.2487, 0.1669]], "relaxed_in": "r²SCAN+U (U = 2.5 eV on Fe)", "starting_structure": "a calculated one from the Materials Project"}, "ground_state": {"method": "r²SCAN+U", "program": "dft", "energy_above_hull_meV_per_atom": 0, "band_gap_eV": 2.8, "magnetic_order": "ferrimagnetic", "kind_of_order_is_decided_in_this_method": false}, "notes_on_the_results": {"notes": ["Both edges belong to the minority spin.", "The remaining notes are on the crystal's structure and ground state.", "The magnetic order is undecided, since the lowest states are too close to rank with confidence.", "The gap depends on the order: in r²SCAN+U and on the same k-points, another state, with opposed spins and no net moment, has a gap that is 0.09 eV wider."]}, "run_times": {"this_property": ["HSE06 single point with band energies (54 atoms, 9 k-points, bands at 5 k-points, spin-polarised): 9.7 min on 32 vCPUs (Intel Xeon)."]}}